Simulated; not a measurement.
{"formula": "TmZn", "space_group": "Pm-3m", "property": "relaxed structure and ground state", "method": {"name": "r²SCAN0", "program": "our DFT code", "in_general": "The crystal is relaxed with density functional theory in our DFT code, a plane-wave PAW code, using r²SCAN0, a hybrid of r²SCAN with a quarter of exact exchange, with spin. DFT starts from a learned potential's guess (PET-MAD or PET-OMat) where that lies near the starting structure, and from the starting structure too where the guess goes far. A few collinear magnetic orders are tried wherever a moment survives, and the relaxation keeps the starting symmetry unless such an order lowers it. All this is at 0 K, for perfectly ordered crystals, without zero-point energy, spin–orbit coupling, a Hubbard U or long-range dispersion forces. Here r²SCAN relaxes each crystal first and searches its magnetic orders. r²SCAN0 then relaxes it again on a coarser k-mesh, and its energy is corrected to the usual mesh by the change that r²SCAN shows between the two. In HSE06, where we tested it, that leaves an error of about 2 meV per atom in an insulator, and up to 20 in a metal. Where both functionals give a crystal no moments and a gap of over 0.15 eV, and r²SCAN shows that the coarser mesh displaces its structure, that is corrected in the same way.", "caveats": ["Holding 4f in the core can leave false steps in formation energy against La and Lu, which keep it in the valence. We haven't measured them in r²SCAN0. A frozen 4f shell overstates the lanthanides' contraction. In our r²SCAN tests against measured cells, insulators' volumes were typically 2% too large with Pr or Nd and 1 to 2% too small with Dy to Tm, against 0.5% too large with Y, La or Lu.", "Our PAW files hold the 4f electrons of Tm in the core, as those of a trivalent ion, so its 4f moments and levels are left out unless a method treats that shell by name."]}, "notes": ["Tm is calculated as trivalent, with its 4f electrons held in the core, so their moment and levels are left out. Its PAW file is pslibrary's, regenerated by Quantum ESPRESSO 7.5's atomic code with an added f projector that was set by agreement with VASP.", "Holding 4f in the core can leave false steps in formation energy against La and Lu, which keep it in the valence. We haven't measured them in r²SCAN0. A frozen 4f shell overstates the lanthanides' contraction. In our r²SCAN tests against measured cells, insulators' volumes were typically 2% too large with Pr or Nd and 1 to 2% too small with Dy to Tm, against 0.5% too large with Y, La or Lu.", "r²SCAN0 began from r²SCAN's result, and ran on a coarser k-mesh. Its energy is corrected to the usual mesh by the change that r²SCAN shows between the two, which in a metal leaves it uncertain by 5 to 20 meV per atom."], "structure": {"cell": {"a": 3.506}, "sites": [["Tm", "1a", 0, 0, 0], ["Zn", "1b", 0.5, 0.5, 0.5]], "relaxed_in": "r²SCAN0", "starting_structure": "a measured one from the Crystallography Open Database", "before_relaxation": {"space_group": "Pm-3m", "cell": {"a": 3.514}, "sites": [["Tm", "1a", 0, 0, 0], ["Zn", "1b", 0.5, 0.5, 0.5]]}}, "values": {"volume_Å3_per_atom": 21.54, "density_g_per_cm3": 9.03, "formation_energy_eV_per_atom": -0.387, "band_gap_eV": 0.0, "magnetic_order_without_4f_moments": "none"}, "measured": ["Measured at an unlisted temperature: a = 3.514 Å (Sov. J. Contemp. Phys. 25, 24, 1990; COD 1539463). The relaxed volume is 0.7% smaller."], "notes_on_the_results": {"notes": ["Relaxed TmZn: space group Pm-3m, 2 atoms in the primitive cell, 21.54 Å³ per atom, 9.03 g/cm³", "Neighbours: Tm has 8 Zn at 3.04 Å and 6 Tm at 3.51 Å. Zn has 8 Tm at 3.04 Å [cube]. The shortest Zn–Zn distance is 3.51 Å.", "Formation energy: −0.387 eV per atom, from hcp Tm (space group P6_3/mmc, with weak ferromagnetic 5d moments in r²SCAN0) and hcp Zn (space group P6_3/mmc).", "Magnetism: no moments. Tm's 4f moment is left out, since its 4f electrons are held in the core. No lower state with moments came from a search in r²SCAN.", "r²SCAN had relaxed the crystal to 21.23 Å³ per atom.", "Band gap (r²SCAN0): none, so it is a metal."]}, "run_times": {"this_calculation": ["The learned potential PET-OMat, first guess at the structure, which DFT may not use (2 atoms): 7 s on 4 vCPUs (Intel Xeon).", "Our DFT code, r²SCAN single point, 15 runs: from 3 s (2 atoms, 1,372 k-points, light settings) to 26 s (4 atoms, 864 k-points, spin-polarised, light settings) on 4 vCPUs (Intel Xeon), summing to 2.6 min.", "Our DFT code, r²SCAN relaxation, 2 runs (2 atoms): 20 s (2,000 k-points, 6 steps) and 22 s (5,324 k-points, 4 steps) on 4 vCPUs (Intel Xeon).", "Our DFT code, r²SCAN0 relaxation (2 atoms, 11×11×11 k-mesh, 4 steps): 3.3 min on 16 vCPUs (AMD EPYC).", "Together these used 66 vCPU-minutes."]}}